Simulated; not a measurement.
{"formula": "U3Ni4Si4", "space_group": "Immm", "property": "surface energy and work function", "of": {"face": "(0 1 1)", "terminations": ["U, with Ni at 0.39 Å and Si at 0.78 Å beneath it as cut", "Ni, with Si at 0.39 Å beneath it as cut"]}, "method": {"name": "r²SCAN on a slab", "program": "dft", "known_error": "In our r²SCAN tests on four faces of Fe and Ni, work functions were 0.25 to 1.0 eV too low, and Fe's mean surface energy matched measurement; other magnets' are untested."}, "notes": ["The slab was started in the crystal's magnetic order, and no other was tried at the face.", "Its f electrons can settle in other orbitals than the crystal's, which isn't checked directly. In our tests that moved a metal's surface energy by about 0.1 J/m², and made an oxide's far too high.", "The surface stress is rough: in our test on one face of a metal, it went from 0.8 to 1.9 N/m with the mesh and the thickness.", "The moments are sizes, for each element's outermost atoms, however deep those lie. Each is within a sphere whose radius is about 0.4 of its atom's shortest bond, so a change in that bond at the face changes the value by that alone.", "The cut breaks 17.2 U–Ni (2.96 to 3.13 Å), 17.2 U–Si (3.00 to 3.06 Å), 8.6 Ni–Si (2.26 to 2.34 Å) and 4.3 Ni–Ni (2.82 Å) bonds per nm², for the two new faces together.", "The slab's two sides differ, so its energy and stress are their means, and any pair of numbers is in the order of the terminations.", "The slab is bare and stoichiometric. A learned potential (PET-OMat) chose its cut and starting positions, from which r²SCAN relaxed it, with its middle held. A reconstruction may have been missed, and no other thickness was tried.", "The values leave out spin–orbit coupling.", "The remaining notes are on the crystal's structure and ground state.", "A partly filled 5f shell has several states in r²SCAN, and a calculation can end in one that is up to 0.1 eV per atom above the lowest, with another gap and another ranking of the magnetic orders. In our tests, r²SCAN's volumes for metals with moments on uranium ran from 4% too small to 7% too large.", "DFT can miss strong correlation in the 5f bands of uranium, so the real states at the Fermi level may be quite different.", "r²SCAN can give a metal moments that are too large, or that the real one lacks, and can choose the wrong order."], "caution": "Some of these results are doubtful; see the notes after them.", "values": {"mean_surface_energy_J_per_m2": 1.88, "work_function_eV": [3.18, 4.16], "mean_tensile_surface_stress_averaged_over_directions_N_per_m": 0.9, "outer_atoms_move_out_from_slab_middle_A": [{"U": -0.21}, {"Ni": -0.36}], "moment_within_spheres_of_topmost_atoms_μB": [{"U": 2.54}, {"U": 2.39}], "their_moment_within_spheres_in_the_crystal_μB": [{"U": 2.12}, {"U": 2.07}]}, "structure": {"cell": {"a": 3.981, "b": 3.995, "c": 22.959}, "sites": [["U", "2a", 0, 0, 0], ["U", "4j", 0.5, 0, 0.3497], ["Ni", "4i", 0, 0, 0.2493], ["Ni", "4j", 0.5, 0, 0.0978], ["Si", "4i", 0, 0, 0.4485], ["Si", "4j", 0.5, 0, 0.1979]], "relaxed_in": "r²SCAN", "starting_structure": "a calculated one from the Materials Project", "slab": {"atoms": 66, "thickness_A": 11.8, "surface_cell": {"a": 7.96, "b": 11.82, "gamma": 80.2}}}, "ground_state": {"method": "r²SCAN", "program": "dft", "energy_above_hull_meV_per_atom": 36, "magnetic_order": "antiferromagnetic"}, "notes_on_the_results": {"notes": ["Those differ slightly, which adds to the error of any difference between the runs, and can by itself fail a check.", "Another cut of this face gives 1.8 J/m².", "The remaining notes are on the crystal's structure and ground state.", "The ground state's moments on uranium are the spins alone, without the orbital moments that spin–orbit coupling brings. The real moments on uranium, and their order, may be quite different, and in many such metals they vanish.", "In its magnetic order, a distortion shifts atoms by up to 0.06 Å, which is averaged out in the structure that is given."]}, "run_times": {"this_property": ["The learned potential PET-OMat, first guess at the structure, which DFT may not use (22 atoms): 10 s on 4 vCPUs (AMD EPYC).", "The learned potential PET-OMat, screening and relaxations of candidate slabs, 4 runs: from 40 s (at most 96 atoms, 1 face) to 4.3 min (at most 96 atoms, 10 faces) on 16 vCPUs, summing to 10 min.", "r²SCAN relaxation in a fixed cell, with its SCF unconverged, 2 runs (66 atoms, 20 k-points, spin-polarised, cell with vacuum): 1.8 to 4.4 h each on 16 vCPUs (Intel Xeon).", "r²SCAN relaxation in a fixed cell, out of memory (66 atoms, 20 k-points, spin-polarised, cell with vacuum): 3 s on 32 vCPUs (Intel Xeon).", "r²SCAN relaxation in a fixed cell, 3 runs (spin-polarised, cell with vacuum): from 15 min (44 atoms, 25 k-points, 6 steps) to 26 min (66 atoms, 20 k-points, 6 steps) on 16 vCPUs, summing to 59 min.", "r²SCAN single point, with its SCF unconverged (44 atoms, 49 k-points, spin-polarised, cell with vacuum): 60 min on 16 vCPUs (Intel Xeon).", "r²SCAN single point (44 atoms, 49 k-points, spin-polarised, cell with vacuum): 2.8 h on 32 vCPUs (Intel Xeon).", "r²SCAN single point, 4 runs (spin-polarised): from 3.4 min (44 atoms, 294 k-points) to 42 min (66 atoms, 35 k-points, cell with vacuum) on 16 vCPUs, summing to 68 min.", "Together these used 240 vCPU-hours.", "These runs were for 4 cuts of its faces together."]}}